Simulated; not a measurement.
{"material": "Lu4Ru7Ge6", "space_group": "Im-3m (229)", "method": "Plane-wave PAW DFT in our DFT code, on a perfect, fully ordered crystal, which may really be disordered, or stable only at another pressure or temperature. The main method, r²SCAN, relaxed it at 0 K within its space group, and searched its primitive cell for a lower electronic or magnetic state. Its Fermi surface is in r²SCAN, PBEsol, LAK (the meta-GGA of Lebeda, Aschebrock and Kümmel), HSE06 and r²SCAN with spin–orbit coupling, all from that structure and any moments, with no further search. Spin–orbit coupling is left out unless it's named. The interpolated bands were cut into sheets at a row of energies, for a thermal mean at 295 K, and Chambers's formula was summed over the electrons' semiclassical orbits on them, without magnetic breakdown. Except in any section on phonons, the scattering isn't calculated. Every state is assumed to have either the same mean free path λ or the same relaxation time, whose size then cancels from the weak-field Hall coefficient. In r²SCAN, PBEsol, LAK, HSE06 and r²SCAN with spin–orbit coupling the sheets are the program's coarser ones, since the run with the usual ones failed. The Hall tensors for assumed scattering in r²SCAN, PBEsol, LAK, HSE06 and r²SCAN with spin–orbit coupling, at 295 K, and any bands' parts of them, come instead from further runs, in which our own code summed the weak-field limit of Chambers's formula over the sheets' triangles, with no orbits. Those sheets were cut at the usual accuracy.", "definitions": "The Hall tensor R is that of E = (R B) × J, and is negative for electrons. Its mean is a third of its trace. The Hall density is 1/|eR|, from that mean, and counts the carriers only for a single round pocket. ρλ is the resistivity times an equal path, and its mean is that of the mean conductivity. The Hall mobility is the size of the mean R over the mean resistivity, so in an anisotropic metal it mixes directions. It's left out where the anisotropy is extreme, or puts it above the mobility for every choice of axes. The ballistic conductance is per area of the named plane. x lies along a, y in the plane of a and b, and z at right angles to both.", "tests": "Our tests, as shares of a Hall tensor's largest component (or of 0.5e-10 m³/C, if that is more), for assumed scattering: in the main method, finer meshes and sheets moved about 4,000 metals' tensors at 0 K by a median 0.3%, about one in 100 by over 10%, and the worst by 56%. Our own sum over the triangles stands in for the orbits where the usual sheets failed, where ρλ differs over tenfold between directions, or where the tensors at 0 and 295 K lie very far apart. In PBEsol, VASP with BoltzTraP2 repeated 131 cells of up to 8 atoms within a median 2.5% for equal paths and 5% for equal times, though a tenth were over about 20% off, and the worst 73%. The finer settings moved the mean transverse magnetoresistance at 100 T nm by a median 0.3% of itself and up to 20%, where it's over 0.001%. HSE06's k-mesh is twice as coarse as the others', and neither it nor the phonons' meshes were tested.", "lab_check": "Our Hall coefficients missed their lab check, which was fixed beforehand for equal paths. In 15 nonmagnetic compounds at room temperature, two of them silicides and none an aluminide, the main method's differed from the measured ones by a median 59%, with one sign wrong, and 5 of 14 elements' signs were wrong too. For equal times the compounds' differed by 57%, with no sign wrong. With the phonons' own scattering they differed by 39%, with no sign wrong, in the 14 that gave a value. Most of the measurements are of films or were read off figures, and three doubtful ones were left out. Other studies of three of our worst misses, which we looked for only afterwards, differ from those used by up to tenfold and lie nearer to ours, so these figures may overstate our errors up to twofold.", "doubts": ["Some of these results are doubtful; see the notes after them."], "with_the_phonons'_scattering": "Its phonons weren't calculated, so its stability is unchecked too.", "Hall_coefficient_at_295_K_for_assumed_scattering_1e-10_m3_C": {"r²SCAN": {"equal_mean_free_paths": 1.4, "equal_relaxation_times": -7.05}, "PBEsol": {"equal_mean_free_paths": 1.5, "equal_relaxation_times": -4.99}, "LAK": {"equal_mean_free_paths": 2.17, "equal_relaxation_times": -6.57}, "HSE06": {"equal_mean_free_paths": 7.48, "equal_relaxation_times": 0.391}, "r²SCAN with spin–orbit coupling": {"equal_mean_free_paths": 1.09, "equal_relaxation_times": -10.6}}, "its_mean_for_equal_paths": {"sign": "All 5 methods with a value have it positive, though they share that assumption.", "range_across_methods_1e-10_m3_C": 6.39, "as_percent_of_their_mean_size": 230.0, "equal_times_give_the_opposite_sign_in": ["r²SCAN", "PBEsol", "LAK", "r²SCAN with spin–orbit coupling"]}, "from_that_mean": {"HSE06": {"sign": "as of holes", "Hall_density_1e22_per_cm3": 0.834, "Hall_density_per_atom": 0.137, "Hall_mobility_for_each_nm_of_path_cm2_V_s": 3.07}}, "by_band_in_r²SCAN_for_equal_paths": {"about": "The bands near the Fermi level, upwards in energy, but for those with next to no part. Two that a screw axis sticks together on a face of the zone count as one.", "bands": [{"percent_of_the_conductivity": 0.0, "part_of_the_mean_Hall_coefficient_1e-10_m3_C": 0.017}, {"percent_of_the_conductivity": 0.7, "part_of_the_mean_Hall_coefficient_1e-10_m3_C": 0.604}, {"percent_of_the_conductivity": 13.0, "part_of_the_mean_Hall_coefficient_1e-10_m3_C": 2.87}, {"percent_of_the_conductivity": 39.3, "part_of_the_mean_Hall_coefficient_1e-10_m3_C": 5.26}, {"percent_of_the_conductivity": 34.9, "part_of_the_mean_Hall_coefficient_1e-10_m3_C": -4.67}, {"percent_of_the_conductivity": 12.0, "part_of_the_mean_Hall_coefficient_1e-10_m3_C": -2.69}]}, "magnetoresistance": {"about": "The rise of the resistivity in a field, in % and to no finer than 0.001, for equal paths. It depends only on the field times the path. A mean is over fields and currents along x, y and z. These values have no lab check.", "transverse_mean": {"r²SCAN": {"100 T nm": 4.0, "1000 T nm": 78.0}, "PBEsol": {"100 T nm": 3.9, "1000 T nm": 76.0}, "LAK": {"100 T nm": 4.0, "1000 T nm": 79.0}, "HSE06": {"100 T nm": 3.6, "1000 T nm": 78.0}, "r²SCAN with spin–orbit coupling": {"100 T nm": 2.7, "1000 T nm": 70.0}}, "longitudinal_mean": {"r²SCAN": {"100 T nm": 2.2, "1000 T nm": 21.0}, "PBEsol": {"100 T nm": 2.2, "1000 T nm": 21.0}, "LAK": {"100 T nm": 2.2, "1000 T nm": 21.0}, "HSE06": {"100 T nm": 1.6, "1000 T nm": 16.0}, "r²SCAN with spin–orbit coupling": {"100 T nm": 1.5, "1000 T nm": 16.0}}}, "Fermi_surface": {"r²SCAN": {"rho_lambda_1e-16_ohm_m2": 24.9, "mean_speed_1e5_m_s": 2.58, "ballistic_conductance_1e15_S_m2": {"(001)": 0.297, "(110)": 0.302, "(111)": 0.304}}, "PBEsol": {"rho_lambda_1e-16_ohm_m2": 23.9, "mean_speed_1e5_m_s": 2.39, "ballistic_conductance_1e15_S_m2": {"(001)": 0.311, "(110)": 0.313, "(111)": 0.317}}, "LAK": {"rho_lambda_1e-16_ohm_m2": 24.9, "mean_speed_1e5_m_s": 2.68, "ballistic_conductance_1e15_S_m2": {"(001)": 0.294, "(110)": 0.303, "(111)": 0.304}}, "HSE06": {"rho_lambda_1e-16_ohm_m2": 24.4, "mean_speed_1e5_m_s": 3.52, "ballistic_conductance_1e15_S_m2": {"(001)": 0.287, "(110)": 0.309, "(111)": 0.321}}, "r²SCAN with spin–orbit coupling": {"rho_lambda_1e-16_ohm_m2": 28.8, "mean_speed_1e5_m_s": 2.39, "ballistic_conductance_1e15_S_m2": {"(001)": 0.255, "(110)": 0.26, "(111)": 0.262}}}, "at_0_K": {"Hall_coefficient_1e-10_m3_C": {"r²SCAN": {"equal_mean_free_paths": -3.03, "equal_relaxation_times": -11.1}}, "largest_change_of_a_component_with_finer_meshes_and_sheets_in_r²SCAN": {"equal_mean_free_paths": {"1e-10_m3_C": 0.093, "percent_of_the_largest_component": 3.1}, "equal_relaxation_times": {"1e-10_m3_C": 0.021, "percent_of_the_largest_component": 0.2}}}, "copper_calculated_likewise": {"Hall_coefficient_at_295_K_1e-10_m3_C": {"with_the_phonons'_scattering": {"r²SCAN": -0.399, "PBEsol": -0.389, "RPBE": -0.477}, "equal_mean_free_paths": {"r²SCAN": -0.357, "PBEsol": -0.358, "LAK": -0.35, "HSE06": -0.375}, "equal_relaxation_times": {"r²SCAN": -0.452, "PBEsol": -0.453, "LAK": -0.444, "HSE06": -0.472}}, "transverse_magnetoresistance_at_100_T_nm_percent": {"r²SCAN": 0.027, "PBEsol": 0.027, "LAK": 0.027, "HSE06": 0.028}}, "structure_in_r²SCAN": {"conventional_cell": {"lengths_A": [8.2388, 8.2388, 8.2388], "angles_deg": [90.0, 90.0, 90.0]}, "primitive_vectors_A": [[-4.1194, 4.1194, 4.1194], [4.1194, -4.1194, 4.1194], [4.1194, 4.1194, -4.1194]], "fractional_sites": [["Lu", 0.5, 0.5, 0.5], ["Lu", 0.0, 0.0, 0.5], ["Lu", 0.0, 0.5, 0.0], ["Lu", 0.5, 0.0, 0.0], ["Ru", 0.0, 0.0, 0.0], ["Ru", 0.5, 0.75, 0.25], ["Ru", 0.5, 0.25, 0.75], ["Ru", 0.25, 0.5, 0.75], ["Ru", 0.75, 0.5, 0.25], ["Ru", 0.75, 0.25, 0.5], ["Ru", 0.25, 0.75, 0.5], ["Ge", 0.0, 0.3143, 0.3143], ["Ge", 0.0, 0.6857, 0.6857], ["Ge", 0.3143, 0.0, 0.3143], ["Ge", 0.6857, 0.0, 0.6857], ["Ge", 0.3143, 0.3143, 0.0], ["Ge", 0.6857, 0.6857, 0.0]]}, "notes_on_the_results": {"doubts": ["In HSE06 the program warned of a possible lower state, with a gap or unpaired spins, though true metals can get that warning too. None was searched for.", "The mean Hall coefficient's sign depends on the scattering: r²SCAN's for equal paths is the opposite of that for equal times, and so may be wrong.", "In r²SCAN its bands' parts of the mean Hall coefficient for equal paths nearly cancel, so unequal scattering could change even its sign.", "In r²SCAN with spin–orbit coupling the Hall tensor's terms change sharply with energy, which our row of energies may not resolve, so at 295 K it may be 10% off or more."]}, "run_times": ["r²SCAN relaxation of the crystal, with a search for lower electronic states, in our DFT code (17 atoms): 156 s on 32 vCPUs (Intel Xeon).", "r²SCAN Fermi sheets at 295 K, with their orbits in a magnetic field, in our DFT code, in which at least one calculation stopped for want of memory: 84 s on 16 vCPUs (AMD EPYC).", "r²SCAN Fermi sheets at 295 K, with their orbits in a magnetic field, in our DFT code (17 atoms): 146 s on 16 vCPUs (Intel Xeon).", "r²SCAN Fermi sheets at 0 K, with their orbits in a magnetic field, in our DFT code, 2 runs (17 atoms): 39 to 107 s each on 16 vCPUs (Intel Xeon).", "PBEsol Fermi sheets at 295 K, with their orbits in a magnetic field, in our DFT code, in which at least one calculation stopped for want of memory: 72 s on 16 vCPUs (AMD EPYC).", "PBEsol Fermi sheets at 295 K, with their orbits in a magnetic field, in our DFT code (17 atoms): 166 s on 16 vCPUs (Intel Xeon).", "LAK Fermi sheets at 295 K, with their orbits in a magnetic field, in our DFT code, in which at least one calculation stopped for want of memory: 167 s on 16 vCPUs (Intel Xeon).", "LAK Fermi sheets at 295 K, with their orbits in a magnetic field, in our DFT code (17 atoms): 91 s on 16 vCPUs (Intel Xeon).", "HSE06 Fermi sheets at 295 K, with their orbits in a magnetic field, in our DFT code, in which at least one calculation stopped for want of memory: 456 s on 16 vCPUs (Intel Xeon).", "HSE06 Fermi sheets at 295 K, with their orbits in a magnetic field, in our DFT code (17 atoms): 87 s on 16 vCPUs (Intel Xeon).", "r²SCAN with spin–orbit coupling Fermi sheets at 295 K, with their orbits in a magnetic field, in our DFT code, in which at least one calculation stopped for want of memory: 240 s on 16 vCPUs (AMD EPYC).", "r²SCAN with spin–orbit coupling Fermi sheets at 295 K, with their orbits in a magnetic field, in our DFT code (17 atoms): 117 s on 16 vCPUs (Intel Xeon).", "r²SCAN Fermi sheets at 295 K, for the sum over their triangles, in our DFT code (17 atoms): 663 s on 16 vCPUs (Intel Xeon).", "PBEsol Fermi sheets at 295 K, for the sum over their triangles, in our DFT code (17 atoms): 452 s on 16 vCPUs (AMD EPYC).", "LAK Fermi sheets at 295 K, for the sum over their triangles, in our DFT code (17 atoms): 665 s on 16 vCPUs (Intel Xeon).", "HSE06 Fermi sheets at 295 K, for the sum over their triangles, in our DFT code (17 atoms): 481 s on 16 vCPUs (AMD EPYC).", "r²SCAN with spin–orbit coupling Fermi sheets at 295 K, for the sum over their triangles, in our DFT code, in which at least one calculation stopped for want of memory: 198 s on 16 vCPUs (Intel Xeon).", "r²SCAN with spin–orbit coupling Fermi sheets at 295 K, for the sum over their triangles, in our DFT code (17 atoms): 361 s on 32 vCPUs (AMD EPYC)."]}